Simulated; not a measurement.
{"material": "amorphous SiO₂/largely crystalline HfO₂ with an oxide layer of 75% Zr and 25% Sn", "family": "dipole layers between amorphous silica and largely crystalline hafnia", "design": {"dopant": "Zr", "codopant": "Sn", "share": 25}, "added_cations_1e14_per_cm2": {"Sn": 1.81, "Zr": 5.44}, "method": "Learned potentials made this structure. NEP89 quenched the two films, and PET-MAD relaxed them, and then, with every mass set to 25 u, melted the middle of the stack at 5000 K, held it at 3200 K for 4.5 ps, cooled it to 1400 K in 9 ps and then to 100 K, and relaxed it. r²SCAN at 500 eV (PAW, Γ point, dipole correction) then relaxed it for up to 12 steps, towards 0.12 eV/Å. Atoms tagged 0 stayed where the potentials put them, and those tagged 2 moved as one body. The undoped stacks' and crystalline oxides' values were calculated beforehand in the DFT code, with the same PAW files. A threshold shift is the vacuum step of a blank, which is the same stack with a layer of HfO₂, less this stack's.", "check_against_measurements": "This method missed its check: for six elements, differences between mean shifts were 0.32 V off, where 0.25 was allowed and predicting no change gives 0.44. That supports a large change's direction, and not its size. The other quantities are unchecked. No measured shift was compared for Sn. No measured shift was compared for Zr.", "limits": "There is no silicon channel, gate metal or fixed charge, and the layer was put at the interface by hand. The potentials have no explicit long-range electrostatics. PET-MAD's energies favour large dipoles more than r²SCAN's do, so it probably exaggerates differences between layers. The slab's free faces can set its gap. The melt's height is fixed by an assumed volume for each oxide, which the added thickness mostly repeats.", "note": "This is one small glass. Its step scatters from glass to glass by 0.6 to 1.2 V, depending on the layer, so only the mean of many is a prediction. A state's shares are as the DFT code divides it among the atoms, and another division would give other shares.", "zero_of_the_shifts": "The blank only adds HfO₂ to HfO₂, which should shift nothing, yet its vacuum step lies 0.26 ± 0.05 V from that of the stack with no layer, for an unknown cause. So the zero of these shifts is unsure by about that much, and those from the blank were mostly more negative than the measured ones. This layer's mean shift is negative from the blank and positive from the stack with no layer, so the calculation doesn't show which way it moves a threshold.", "threshold_shift_of_all_cells_V": {"mean": -0.15, "standard_error": 0.069, "cells": 124, "mean_from_the_stack_with_no_layer": 0.107}, "r2SCAN": {"vacuum_step_hafnia_less_silica_eV": -1.56, "slab_gap_eV": 3.503, "highest_filled_state_shares": {"O": 0.95, "Si": 0.0, "Hf": 0.05, "Zr": 0.0, "Sn": 0.0}, "lowest_empty_state_shares": {"O": 0.5, "Si": 0.02, "Hf": 0.05, "Zr": 0.11, "Sn": 0.32}, "threshold_shift_V": 0.195, "largest_force_left_eV_per_angstrom": 0.076, "dopants": {"Sn": {"effective_coordination_number": 4.84, "oxygen_bond_angstrom": 2.025, "share_of_its_oxygens_on_Si": 0.3, "share_of_its_oxygens_on_Hf": 0.5}, "Zr": {"effective_coordination_number": 5.35, "oxygen_bond_angstrom": 2.085, "share_of_its_oxygens_on_Si": 0.4, "share_of_its_oxygens_on_Hf": 0.5}}, "Si_O_Si_bridges": 42, "oxygens_on_one_Si": 12, "O_O_bonds": 0}, "structure_from_the_learned_potentials": {"cell_angstrom": [10.5, 10.5, 29.0], "elements": "O O O O O Si Si O Si Si Si Si O O O O O O Si O O O Si O Si Si O Si Si O O O O O O Si O O O O Si O O O O Si Si Si O O O Si Si Si O O O O O O O Si O O O Si O O Si Si O O Hf O O O Hf Hf O O O O Hf O O Hf O O Hf O Hf O O O Hf O O O O O Hf Hf O O O O O O O Hf O O O O O O O Hf Hf Hf Hf O O O O O Hf O O Hf Hf O O Hf Hf O O Hf Hf O Hf Hf O O O Zr O Zr O O O O O Zr Sn O Zr O Sn O O O O O O Zr O Zr", "tags": "000111011101001011000011101100111010001100010100101011000010011110001111122112112121112111222211122221122222211211121122211122222212112112111221111111111111111111111111", "positions_angstrom": [[0.65, 7.372, 8.503], [7.923, 1.244, 8.732], [8.606, 9.774, 5.719], [3.548, 3.774, 13.316], [3.184, 10.331, 10.708], [8.254, 6.37, 9.738], [7.054, 9.508, 6.161], [7.46, 3.372, 10.322], [8.303, 2.768, 9.058], [7.207, 4.399, 11.581], [3.577, 5.791, 7.094], [5.442, 10.326, 13.765], [9.646, 9.429, 8.026], [1.666, 3.479, 5.167], [9.004, 7.788, 10.011], [0.365, 2.667, 7.265], [10.285, 3.427, 11.882], [1.928, 6.506, 11.042], [6.63, 6.561, 6.897], [2.725, 1.775, 6.788], [2.504, 6.864, 6.494], [7.392, 6.573, 8.341], [4.278, 3.668, 11.895], [3.836, 4.791, 10.834], [9.74, 0.237, 14.518], [6.426, 0.661, 8.469], [5.514, 0.507, 9.753], [10.363, 3.956, 10.351], [10.016, 9.482, 6.458], [9.395, 3.806, 5.394], [9.825, 2.69, 9.527], [9.463, 5.246, 9.886], [5.876, 8.707, 13.74], [0.58, 0.2, 6.275], [9.08, 1.064, 15.742], [1.262, 1.297, 7.278], [8.175, 3.65, 7.707], [7.003, 2.709, 5.468], [9.02, 9.26, 14.333], [5.814, 3.953, 12.209], [0.353, 3.848, 6.118], [1.536, 0.612, 8.707], [5.041, 6.431, 7.185], [4.032, 2.244, 11.17], [3.737, 4.37, 6.348], [2.05, 6.724, 12.661], [5.783, 1.675, 5.777], [3.136, 2.977, 5.783], [9.69, 1.053, 13.128], [4.432, 2.27, 5.05], [6.367, 0.514, 14.895], [7.929, 3.869, 6.12], [2.522, 5.307, 10.083], [1.635, 0.119, 10.251], [6.676, 9.743, 7.734], [6.801, 7.912, 5.992], [5.627, 1.62, 7.411], [6.175, 0.134, 5.335], [7.236, 5.912, 10.927], [0.434, 5.36, 6.735], [0.163, 8.031, 6.042], [10.24, 8.506, 9.236], [0.673, 9.304, 10.285], [8.151, 4.36, 12.906], [3.857, 10.212, 14.066], [0.928, 6.899, 6.948], [2.892, 5.455, 8.525], [7.207, 5.324, 6.01], [4.53, 0.723, 11.004], [0.342, 2.012, 12.463], [1.399, 4.166, 10.01], [1.474, 8.141, 13.282], [10.271, 2.881, 17.377], [1.483, 0.195, 21.937], [10.228, 8.3, 23.947], [6.578, 6.805, 20.256], [6.622, 7.928, 18.375], [3.231, 1.612, 22.421], [6.679, 1.34, 20.263], [10.264, 1.608, 20.32], [6.732, 0.242, 23.892], [0.74, 1.013, 17.911], [10.229, 6.86, 22.424], [10.027, 3.948, 15.689], [6.64, 6.041, 14.832], [8.34, 5.657, 19.712], [4.979, 7.975, 22.134], [3.208, 1.125, 20.283], [1.345, 0.349, 19.792], [1.257, 5.582, 13.551], [4.98, 9.448, 23.522], [8.491, 5.446, 21.938], [3.23, 0.242, 23.894], [8.477, 7.972, 22.136], [3.139, 3.354, 17.729], [3.314, 4.082, 19.707], [6.796, 4.236, 19.904], [6.726, 8.301, 23.95], [4.98, 2.726, 22.13], [6.731, 5.491, 23.893], [4.98, 4.198, 23.521], [1.692, 5.368, 19.85], [10.1, 9.605, 19.887], [10.233, 5.491, 23.897], [3.23, 5.493, 23.895], [3.231, 8.302, 23.948], [8.491, 0.195, 21.938], [1.482, 5.445, 21.938], [10.232, 0.24, 23.895], [0.038, 8.014, 18.734], [1.797, 2.57, 16.196], [8.48, 2.724, 22.135], [3.258, 6.554, 20.366], [1.936, 9.158, 18.863], [7.091, 8.744, 16.476], [1.479, 7.973, 22.137], [10.261, 8.472, 16.876], [4.938, 0.587, 19.299], [3.228, 6.863, 22.423], [6.728, 6.862, 22.424], [1.48, 9.448, 23.523], [4.647, 7.371, 16.001], [4.689, 6.584, 18.25], [1.595, 6.66, 18.31], [4.985, 0.199, 21.937], [10.232, 3.051, 23.945], [8.48, 9.446, 23.523], [6.728, 3.052, 23.946], [1.483, 2.723, 22.134], [1.482, 4.197, 23.522], [8.56, 0.522, 19.836], [3.232, 3.051, 23.947], [6.054, 1.462, 17.707], [4.98, 5.298, 19.824], [6.729, 1.614, 22.422], [3.518, 1.402, 17.801], [10.319, 6.336, 20.231], [8.484, 4.197, 23.522], [7.066, 3.27, 18.108], [7.511, 9.84, 18.614], [5.418, 5.517, 16.427], [10.232, 1.61, 22.421], [4.981, 5.448, 21.936], [8.99, 4.209, 18.419], [8.557, 1.754, 18.098], [3.177, 7.919, 17.689], [6.993, 5.98, 17.69], [2.054, 3.99, 14.527], [1.055, 1.202, 11.277], [5.11, 4.018, 17.999], [5.519, 0.397, 12.256], [3.501, 4.561, 16.09], [1.207, 3.877, 18.408], [8.353, 4.726, 14.819], [7.422, 7.899, 14.713], [3.597, 6.81, 13.145], [0.284, 7.951, 15.035], [8.586, 7.468, 18.837], [2.056, 0.57, 16.436], [0.758, 10.248, 15.012], [4.902, 9.188, 18.746], [7.048, 3.818, 16.138], [1.317, 2.373, 13.67], [2.063, 7.43, 15.81], [3.24, 9.54, 16.445], [3.561, 8.253, 14.536], [9.11, 6.704, 14.765], [7.37, 0.332, 16.664]]}, "structure_after_r2SCAN": {"cell_angstrom": [10.5, 10.5, 29.0], "elements": "O O O O O Si Si O Si Si Si Si O O O O O O Si O O O Si O Si Si O Si Si O O O O O O Si O O O O Si O O O O Si Si Si O O O Si Si Si O O O O O O O Si O O O Si O O Si Si O O Hf O O O Hf Hf O O O O Hf O O Hf O O Hf O Hf O O O Hf O O O O O Hf Hf O O O O O O O Hf O O O O O O O Hf Hf Hf Hf O O O O O Hf O O Hf Hf O O Hf Hf O O Hf Hf O Hf Hf O O O Zr O Zr O O O O O Zr Sn O Zr O Sn O O O O O O Zr O Zr", "tags": "000111011101001011000011101100111010001100010100101011000010011110001111122112112121112111222211122221122222211211121122211122222212112112111221111111111111111111111111", "positions_angstrom": [[0.65, 7.372, 8.503], [7.923, 1.244, 8.732], [8.606, 9.774, 5.719], [3.351, 3.786, 13.213], [3.123, 10.348, 10.692], [8.22, 6.372, 9.744], [7.054, 9.508, 6.161], [7.379, 3.367, 10.283], [8.277, 2.774, 9.055], [7.101, 4.387, 11.535], [3.577, 5.791, 7.094], [5.212, 10.381, 13.66], [9.646, 9.429, 8.026], [1.666, 3.479, 5.167], [8.982, 7.784, 10.014], [0.365, 2.667, 7.265], [10.274, 3.464, 11.899], [1.835, 6.548, 10.985], [6.63, 6.561, 6.897], [2.725, 1.775, 6.788], [2.504, 6.864, 6.494], [7.392, 6.573, 8.341], [4.173, 3.697, 11.837], [3.797, 4.884, 10.828], [9.431, 0.247, 14.374], [6.426, 0.661, 8.469], [5.47, 0.508, 9.717], [10.337, 3.979, 10.362], [10.016, 9.482, 6.458], [9.395, 3.806, 5.394], [9.789, 2.708, 9.555], [9.427, 5.256, 9.903], [5.629, 8.768, 13.641], [0.58, 0.2, 6.275], [8.756, 1.05, 15.603], [1.262, 1.297, 7.278], [8.175, 3.65, 7.707], [7.003, 2.709, 5.468], [8.742, 9.271, 14.112], [5.713, 3.935, 12.187], [0.353, 3.848, 6.118], [1.536, 0.612, 8.707], [5.041, 6.431, 7.185], [3.935, 2.308, 11.036], [3.737, 4.37, 6.348], [1.888, 6.765, 12.604], [5.783, 1.675, 5.777], [3.136, 2.977, 5.783], [9.472, 1.108, 13.006], [4.432, 2.27, 5.05], [6.089, 0.597, 14.797], [7.929, 3.869, 6.12], [2.474, 5.348, 10.064], [1.576, 0.121, 10.244], [6.676, 9.743, 7.734], [6.801, 7.912, 5.992], [5.627, 1.62, 7.411], [6.175, 0.134, 5.335], [7.166, 5.906, 10.9], [0.434, 5.36, 6.735], [0.163, 8.031, 6.042], [10.22, 8.493, 9.231], [0.637, 9.298, 10.285], [8.047, 4.335, 12.849], [3.627, 10.276, 13.932], [0.928, 6.899, 6.948], [2.892, 5.455, 8.525], [7.207, 5.324, 6.01], [4.443, 0.781, 10.92], [0.224, 1.991, 12.432], [1.372, 4.182, 10.011], [1.292, 8.189, 13.182], [9.871, 2.951, 17.291], [1.007, 0.329, 21.768], [9.751, 8.434, 23.778], [6.118, 6.94, 20.084], [6.156, 8.014, 18.189], [2.754, 1.745, 22.251], [6.228, 1.511, 20.088], [9.806, 1.715, 20.142], [6.256, 0.376, 23.722], [0.34, 1.075, 17.746], [9.752, 6.994, 22.254], [9.649, 4.008, 15.623], [6.337, 6.12, 14.741], [7.884, 5.768, 19.526], [4.503, 8.108, 21.964], [2.751, 1.231, 20.104], [0.893, 0.43, 19.638], [1.033, 5.641, 13.461], [4.504, 9.582, 23.353], [8.015, 5.58, 21.768], [2.754, 0.376, 23.724], [8.0, 8.106, 21.966], [2.737, 3.442, 17.631], [2.88, 4.202, 19.582], [6.354, 4.357, 19.783], [6.25, 8.434, 23.78], [4.503, 2.86, 21.961], [6.255, 5.625, 23.723], [4.504, 4.331, 23.351], [1.238, 5.478, 19.692], [9.636, 9.705, 19.702], [9.756, 5.625, 23.728], [2.754, 5.627, 23.726], [2.754, 8.436, 23.778], [8.015, 0.328, 21.768], [1.006, 5.579, 21.769], [9.756, 0.374, 23.726], [-0.411, 8.098, 18.557], [1.404, 2.682, 16.113], [8.004, 2.857, 21.966], [2.788, 6.69, 20.193], [1.487, 9.235, 18.732], [6.841, 8.813, 16.338], [1.003, 8.107, 21.967], [9.908, 8.509, 16.683], [4.507, 0.664, 19.138], [2.752, 6.996, 22.253], [6.251, 6.996, 22.254], [1.004, 9.581, 23.353], [4.408, 7.519, 15.953], [4.229, 6.619, 18.101], [1.137, 6.739, 18.143], [4.508, 0.333, 21.768], [9.756, 3.184, 23.775], [8.004, 9.58, 23.353], [6.252, 3.186, 23.777], [1.006, 2.857, 21.964], [1.006, 4.33, 23.353], [8.104, 0.604, 19.694], [2.756, 3.185, 23.777], [5.64, 1.506, 17.552], [4.545, 5.393, 19.684], [6.253, 1.747, 22.252], [3.125, 1.491, 17.646], [9.858, 6.454, 20.062], [8.007, 4.331, 23.352], [6.625, 3.308, 18.024], [6.988, 9.918, 18.537], [5.05, 5.572, 16.293], [9.755, 1.744, 22.251], [4.505, 5.581, 21.767], [8.555, 4.252, 18.326], [8.142, 1.792, 17.937], [2.748, 8.009, 17.596], [6.568, 6.032, 17.592], [1.821, 4.019, 14.389], [0.96, 1.197, 11.254], [4.697, 4.072, 17.888], [5.396, 0.495, 12.195], [3.132, 4.627, 15.964], [0.793, 3.956, 18.299], [8.008, 4.762, 14.754], [7.169, 7.955, 14.587], [3.407, 6.83, 13.158], [0.018, 7.955, 14.879], [8.139, 7.575, 18.639], [1.671, 0.678, 16.268], [0.439, 10.259, 14.877], [4.427, 9.26, 18.597], [6.647, 3.88, 16.05], [1.186, 2.27, 13.676], [1.781, 7.464, 15.707], [2.826, 9.633, 16.301], [3.313, 8.349, 14.471], [8.825, 6.727, 14.655], [7.023, 0.401, 16.552]]}, "run_times": ["melt and quench of 2 cells with the learned potential PET-MAD, 64 runs (168 atoms): 4,384 to 7,392 s each on 4 vCPUs (AMD EPYC).", "r²SCAN relaxation, 128 runs (168 atoms): 112 to 1,447 s each on 16 vCPUs (AMD EPYC, Intel Xeon).", "HSE06 single point, 4 runs (168 atoms): 461 to 690 s each on 16 vCPUs (AMD EPYC, Intel Xeon)."]}